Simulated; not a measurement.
{"formula": "MgTiIrAl", "space_group": "F-43m", "property": "point defect", "of": {"defect": "Ti vacancy"}, "method": {"name": "r²SCAN supercell at one k-point, searched from several starting structures in PBEsol, corrected for its size, and set against HSE06's band edges", "program": "VASP 6.6.1, with our DFT code for the band edges and the permittivity, and pydefect 0.10.1 for the correction"}, "notes": ["Charges from +2 to −4 were calculated, in a supercell of 52 atoms whose images lie 9.8 Å apart. There, at one mean-value k-point, away from Γ, VASP relaxed ten defect structures with PBEsol, and then, with r²SCAN, the best at each charge that the defect held. A relaxation stops, often at its first step in the second functional, once it is predicted to gain under 4 meV more in the first or 8 meV in the second, and that gain is counted. One that runs out of steps may have up to 50 meV left. The size correction (after Kumagai and Oba) uses a static permittivity of 36.", "The remaining notes are on the crystal's structure and ground state.", "In an intermetallic compound, boride, carbide or silicide of a transition metal, the gap in r²SCAN can be too wide as well as too narrow."], "caution": "Some of these results are doubtful; see the notes after them.", "structure": {"cell": {"a": 6.215}, "sites": [["Mg", "4a", 0, 0, 0], ["Ti", "4c", 0.25, 0.25, 0.25], ["Ir", "4b", 0.5, 0.5, 0.5], ["Al", "4d", 0.75, 0.75, 0.75]], "relaxed_in": "r²SCAN", "starting_structure": "a calculated one from the Open Quantum Materials Database"}, "values": {"host_band_gap_eV": 1.62, "stable_charges": [-3, -4], "further_charges_may_be_stable": true, "transition_levels": [{"charges": "-3/-4", "above_valence_band_eV": null, "below_conduction_band_eV": null}], "formation_energy_with_fermi_level_at_valence_band_top_eV": {"-3": null, "-4": 2.44}, "formation_energy_with_fermi_level_in_mid_gap_eV": -0.81, "growth_for_these_energies": {"favours_the_defect": "most", "chemical_potentials_from_elements_at_0_K_eV": {"Ti": -0.73}, "in_equilibrium_with": ["the phases into which the crystal would decompose, in its place", "solid Mg₄₄Ir₇ from the Materials Project", "solid Mg₂IrAl from Alexandria", "solid Ti₁₃Ir₈Al₉ (structure by analogy)", "solid Ir₂TiAl from OQMD"]}}, "ground_state": {"method": "r²SCAN", "program": "our DFT code", "energy_above_hull_meV_per_atom": 7, "magnetic_order": "none"}, "notes_on_the_results": {"notes": ["Aligned by the mean electrostatic potential, HSE06's valence-band top lies 0.18 eV below r²SCAN's, and its conduction-band bottom 0.32 eV above r²SCAN's, whose gap is 1.12 eV with the supercell's settings. These values leave out spin–orbit coupling, which narrows the ground state's gap by 0.07 eV. Unless it is said below, a deep level stays put while those edges move, so its depth changes by that edge's shift.", "The level (−3/−4) isn't settled: at a charge of −3, its hole might trap itself in so polar a crystal, and no distortion that would trap it was calculated. It isn't known whether the defect can turn positive.", "At a charge of −4, its 4 nearest Mg (at first 2.69 Å away) move about 0.8 Å inwards, its 4 nearest Ir (at first 2.69 Å away) move about 0.1 Å outwards, and its 6 nearest Al (at first 3.11 Å away) move about 0.15 Å outwards.", "These energies put the crystal 7 meV per atom above its competing phases of other formulas, which is within the functional's error, so it is taken as level with them, which narrows the chemical potentials' range or fixes them.", "These further numbers aren't settled. With a calculated band mass of 1 free-electron masses, a hydrogen-like model would bind the hole at a charge of −3 by roughly 0.17 eV.", "Whether a charge more positive than −3 is stable isn't known, since that turns on an energy that this method can't give.", "These numbers aren't settled, and are only for information. With the Fermi level at the valence-band top, the formation energy came out at 2.12 eV or less at a charge of 0, 2.13 eV or less at −1, 2.17 eV or less at −2 and 2.27 eV or less at −3. A bound isn't a run's energy, but that of the next charge with a weakly bound carrier added.", "With the Fermi level less than 1.01 eV below the conduction-band bottom its energy is below zero, so it would form until it had pushed the Fermi level back.", "The size correction reaches 1.6 eV, so the energy at a charge of −4 is less sure."], "on_the_method": {"known_error": "This sort of defect wasn't checked systematically, but donors' levels deeper than 0.1 eV were 0.4 eV from measured ones on average, and anion vacancies' 0.6 eV; formation energies were 0.5 eV off for Schottky and Frenkel pairs, nearly all in halides, and a like calculation of neutral oxygen vacancies was 0.8 eV off."}}, "run_times": {"this_property": ["Our DFT code, r²SCAN single point (4 atoms, 6×6×6 k-mesh): 4 s on 4 vCPUs (Intel Xeon).", "Our DFT code, HSE06 single point with band energies (4 atoms, 6×6×6 k-mesh, bands at 2 k-points): 13 s on 16 vCPUs (Intel Xeon).", "Our DFT code, r²SCAN single point with band energies (4 atoms, 7×7×7 k-mesh, bands at 4 k-points): 5 s on 4 vCPUs (Intel Xeon).", "Our DFT code, r²SCAN DFPT Γ-point phonons, permittivity and Born charges with their ground state (4 atoms, 7×7×7 k-mesh, further k-points of its own for the field's response): 17 s on 4 vCPUs (Intel Xeon).", "pydefect, finite-size charge corrections, 9 runs: 2 to 3 s each on 4 vCPUs (Intel Xeon), summing to 20 s.", "Its runs, timed or not, include those on the perfect crystal, and any on an element, but not those behind its hull of competing phases."]}}